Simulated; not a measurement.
{"property": "binding energies and charge levels of a defect pair", "host": "wurtzite GaN", "formula": "GaN", "space_group": "P6_3mc", "defect": "Zn on a site of Ga next to an interstitial Be", "symbol": "Zn_Ga–Be_i", "method": "The defects' values and the gaps are calculated by DFT, and not measured. The main ones are the hybrid HSE06's, with r²SCAN's beside them where those were obtained. The program is the DFT code, a plane-wave PAW code, at 420 eV, with one mean-value k-point in each supercell. In every functional the cell is held at r²SCAN's lattice, and the host's sites and the distances between them are r²SCAN's. At each charge r²SCAN relaxed many starts in the small cell (sites, bonds made or broken, spins and random moves), and the best of those in the main cell. HSE06 then relaxed the best few at the charges that might be stable, with further starts where a carrier might settle on one atom. Charged cells have Kumagai and Oba's correction (Phys. Rev. B 89, 195205), by our own code, with the static permittivity. Band edges are the perfect crystal's in the same functional, a hybrid's from a coarse mesh plus r²SCAN's change to a fine one, and they aren't shifted to the measured gap. As a check of the size, r²SCAN's lowest structures were relaxed again in the large cell. There is no spin–orbit coupling, dispersion term or vibrational energy. Each run's spin is collinear and fixed. Open shells with no net spin were tried only on dangling bonds in a covalent crystal, or where some moments had turned over by themselves. Holes on separate anions were mostly tried only with parallel spins, so their net spin is undecided.", "known_error": "Against 60 measured levels of pairs, most of them in Si and none a deep one in an oxide, this method's HSE06 missed by 0.09 eV on average and by at most 0.42, so close levels or spins may be in the wrong order, and 14 of the 60 came out metastable or at or beyond a band's edge. Against 18 measured binding energies HSE06 missed by 0.21 eV on average and by at most 0.74, nearly always binding too strongly. Other functionals' values weren't checked against measurements. Levels in wide-gap oxides and nitrides are probably less sure, since they move with the share of exact exchange. The large cell moved about 95% of r²SCAN's levels and bindings by 0.09 eV or less, though it tends to move a layered host's further. Searching 61 defects again, with three times the random moves, found a lower state in HSE06 for 5 of them, by 0.2 to 0.5 eV, and at 7 of 183 stable charges.", "definitions": "The two parts are nearest neighbours of their kinds of site, and an interstitial lies beside its partner or on an atom beside it. A binding energy is the separate parts' energy less the pair's, so it's positive where they attract. At a fixed charge the parts share it in the cheapest way that their counted states allow, which may leave a hole (h⁺) or an electron (e⁻) to the crystal. At a given Fermi level each has its own stable charge, and electrons come and go at that level. A neutral defect is the lowest of its neutral state and its charged ones with their carriers given to the crystal, at the band's edge or self-trapped. Each charge has the lowest sites, shape and spin that were found for it, so a level may join states on unlike sites. Levels are thermodynamic. Stable charges, structures and unlabelled values are HSE06's. A level at or just beyond an edge is of a localised state, and may lie inside the real gap, above all where HSE06's is too narrow. Another functional's values are for the same charges, from its own valence band, and may lie outside its own gap. They're left out where no such state was obtained in it, or its lowest isn't counted. A state isn't counted if a carrier has over 30% of its weight spread on the far half of the atoms, so shallow, hydrogen-like levels are missing, and such a donor or acceptor shows as charged across the gap. Nor is one in which the host breaks down at an extreme charge, by joining its anions with more holes than the parts bring or by further atoms leaving their sites, though most that have a milder charge's shape do count, as do most pairs with v_O at +2. Such states weren't searched in full. A state's energy is its cell's less the perfect cell's, with its electrons exchanged at the valence band's top and no reservoir for its atoms. Its nearest atoms are in Å from its middle. An atom's moment is the spin in its share of the cell, which can be a neighbour's dangling bond's. A small v is a vacancy.", "notes_with_values_in_HSE06_unless_they_name_another_method": [], "band_gap_eV": {"HSE06": 3.2, "r2SCAN": 2.35}, "binding_energies": {"at_fixed_charge": [{"reaction": "Zn_Ga(-1) + Be_i(+2) → Zn_Ga–Be_i(+1)", "binding_eV": {"HSE06": 1.47, "r2SCAN": 1.47, "r2SCAN_in_the_large_cell": 1.46}}], "by_fermi_level_in_HSE06": [{"fermi_level": "the valence band's top", "reaction": "Zn_Ga(0) + Be_i(+2) + e⁻ → Zn_Ga–Be_i(+1)", "binding_eV": {"HSE06": 1.13}}, {"fermi_level": "mid-gap", "reaction": "Zn_Ga(-1) + Be_i(+2) → Zn_Ga–Be_i(+1)", "binding_eV": {"HSE06": 1.47}}, {"fermi_level": "the conduction band's bottom", "reaction": "Zn_Ga(-1) + Be_i(+2) → Zn_Ga–Be_i(+1)", "binding_eV": {"HSE06": 1.47}}], "between_neutral_defects_in_HSE06": {"binding_eV": {"HSE06": 4.33}, "with_their_carriers_in_the_crystal": ["Zn_Ga–Be_i(+1)", "Be_i(+2)"]}}, "stable_charges_in_HSE06": [1], "charge_transition_levels": [], "parts_alone": {"Zn_Ga": {"stable_charges_in_HSE06": [0, -1], "charge_transition_levels": [{"transition": "(0/-1)", "above_valence_band_eV": {"HSE06": 0.34, "r2SCAN": 0.2, "r2SCAN_in_the_large_cell": 0.19}, "below_conduction_band_in_HSE06_eV": 2.86}]}, "Be_i": {"stable_charges_in_HSE06": [2], "charge_transition_levels": []}}, "states": [{"method": "HSE06", "charge": 2, "stable_for_fermi_levels_eV": null, "net_spin_μB": 1, "structure": "One Be lies between the sites, with 3 N at 1.64 to 1.68 Å and 6 Ga at 2.24 to 2.61 Å. One Zn lies on a 4-fold site of Ga, with 4 N at 1.98 to 2.20 Å. Those two atoms are 3.82 Å apart. Its largest moments, in μB, are 0.30 on N.", "energy_eV": {"HSE06": 372.367}, "of_which_Kumagai_Oba_correction_eV": 0.644}, {"method": "HSE06", "charge": 1, "stable_for_fermi_levels_eV": [0.0, 3.2], "net_spin_μB": 0, "structure": "One Be lies between the sites, with 3 N at 1.65 to 1.74 Å, 1 Zn at 2.23 Å and 4 Ga at 2.27 to 2.61 Å. One Zn lies 0.32 Å from a 4-fold site of Ga, with 4 N at 1.92 to 2.16 Å and 1 Be at 2.23 Å. Those two atoms are 2.23 Å apart.", "energy_eV": {"HSE06": 371.682}, "of_which_Kumagai_Oba_correction_eV": 0.19, "nearest_atoms": ["Be 0.87 -0.50 -0.48", "Zn -0.87 0.50 0.48", "N -0.48 -1.44 -0.37", "N 1.01 1.14 -0.36", "N 2.37 -1.37 -0.34", "N -2.36 1.36 -0.37", "N -0.65 0.38 2.41", "Ga 0.94 -2.58 0.42", "Ga 2.71 0.48 0.42", "Ga 0.96 1.31 -2.36", "Ga -0.66 -1.48 -2.36", "Ga 2.55 -1.47 -2.36"], "next_state_found": {"method": "HSE06", "higher_by_eV": {"HSE06": 0.2}, "net_spin_μB": 0, "structure": "One Be lies between the sites, with 3 N at 1.67 to 1.71 Å, 1 Zn at 2.05 Å and 2 Ga at 2.24 Å. One Zn lies 0.51 Å from a 4-fold site of Ga, with 4 N at 1.85 to 2.24 Å and 1 Be at 2.05 Å. Those two atoms are 2.05 Å apart."}}], "search": {"charges_tried": [-1, 0, 1, 2, 3], "r2SCAN_relaxations_in_the_small_cell": 272, "r2SCAN_relaxations_in_the_main_cell": 23, "HSE06_relaxations": 5}, "host_crystal": {"lattice": "relaxed in r²SCAN", "primitive_cell_Å": ["3.1830 0.0000 0.0000", "-1.5915 2.7566 0.0000", "0.0000 0.0000 5.1833"], "atoms_Å": ["Ga 0.0000 1.8377 0.0001", "Ga 1.5915 0.9189 2.5917", "N 0.0000 1.8377 1.9530", "N 1.5915 0.9189 4.5447"], "static_permittivity_in_r2SCAN_xx_yy_zz": [9.6, 9.6, 10.6], "supercells": {"small": {"atoms": 72, "nearest_image_Å": 9.9}, "main": {"atoms": 156, "nearest_image_Å": 12.6, "matrix": [[3, -1, 1], [-2, -3, 2], [1, -2, -2]], "k_point": [0.23, 0.27, 0.25]}, "large": {"atoms": 312, "nearest_image_Å": 16.4}}}, "run_times": ["search of many r²SCAN relaxations, four at a time, in the small cell, 9 runs (72 to 73 atoms): 744 to 1,441 s each on 16 vCPUs (AMD EPYC, Intel Xeon).", "r²SCAN relaxation, in the main cell, 24 runs: 49 to 247 s each on 8 vCPUs (AMD EPYC).", "HSE06 band edges, in the primitive cell (4 atoms): 11 s on 32 vCPUs (AMD EPYC).", "r²SCAN band edges, in the primitive cell, 2 runs (4 atoms): 6 to 9 s each on 32 vCPUs (AMD EPYC).", "HSE06 relaxation, in the main cell, 6 runs: 6 to 16 s each on one H100.", "r²SCAN relaxation, in the large cell: 58 s on 32 vCPUs (AMD EPYC).", "r²SCAN relaxation, in the large cell: 5 s on one H100."]}